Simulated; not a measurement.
{"formula": "Ba4Sr2Y3Sb3O18", "space_group": "P1", "property": "band gap", "method": {"name": "HSE06, without phonons or spin–orbit coupling, but for the values that name the coupling", "program": "dft", "known_error": "In our tests on crystals other than halides to which it gave 4 to 6 eV, HSE06 missed 14 measured band gaps by 0.4 eV on average, nearly always too narrow, and 28 edges of absorption by as much, either way."}, "notes": ["The change that spin–orbit coupling makes to the gap is from HSE06 made self-consistent with it.", "Coordinates of k are in the reciprocal axes of the conventional cell."], "values": {"band_gap_eV": 5.69, "gap_type": "direct", "valence_top_at": "Γ", "conduction_bottom_at": "Γ", "least_direct_gap_eV": 5.69, "band_gap_with_spin_orbit_eV": 5.7, "least_direct_gap_with_spin_orbit_eV": 5.7}, "structure": {"cell": {"a": 5.931, "b": 5.92, "c": 13.259, "alpha": 102.81, "beta": 103.1, "gamma": 90.27}, "sites": [["Ba", "1a", 0, 0, 0], ["Ba", "1a", 0.168, 0.1702, 0.3337], ["Ba", "1a", 0.3379, 0.3349, 0.6692], ["Ba", "1a", 0.6695, 0.6676, 0.3343], ["Sr", "1a", 0.5076, 0.4965, 0.0002], ["Sr", "1a", 0.8459, 0.8268, 0.6638], ["Y", "1a", 0.2554, 0.7532, 0.5022], ["Y", "1a", 0.5846, 0.0825, 0.1659], ["Y", "1a", 0.92, 0.4161, 0.8342], ["Sb", "1a", 0.0844, 0.5824, 0.1657], ["Sb", "1a", 0.4211, 0.9173, 0.8343], ["Sb", "1a", 0.7546, 0.2537, 0.5027], ["O", "1a", 0.1871, 0.6871, 0.3241], ["O", "1a", 0.1668, 0.7151, 0.8498], ["O", "1a", 0.218, 0.1863, 0.8364], ["O", "1a", 0.3048, 0.3303, 0.1672], ["O", "1a", 0.3048, 0.8151, 0.6775], ["O", "1a", 0.3322, 0.786, 0.1463], ["O", "1a", 0.525, 0.0339, 0.9911], ["O", "1a", 0.5179, 0.035, 0.519], ["O", "1a", 0.5334, 0.5052, 0.502], ["O", "1a", 0.6264, 0.6522, 0.8411], ["O", "1a", 0.6533, 0.1503, 0.3444], ["O", "1a", 0.6793, 0.1037, 0.8111], ["O", "1a", 0.8401, 0.371, 0.182], ["O", "1a", 0.8539, 0.3698, 0.6595], ["O", "1a", 0.8649, 0.8352, 0.1657], ["O", "1a", 0.9774, 0.0041, 0.5074], ["O", "1a", 0.9956, 0.4684, 0.4863], ["O", "1a", 0.9701, 0.479, 0.0091]], "relaxed_in": "r²SCAN", "starting_structure": "a calculated one from the Materials Project"}, "ground_state": {"method": "r²SCAN", "program": "dft", "energy_above_hull_meV_per_atom": 12, "band_gap_eV": 4.73, "band_gap_with_spin_orbit_eV": 4.74, "magnetic_order": "none"}, "notes_on_the_results": {"notes": ["The valence bands are as high at the zone-boundary point k = (0.5, 0.5, −0.5), to within 0.01 eV."]}, "run_times": {"this_property": ["HSE06 single point with band energies, 2 runs (30 atoms): 56 s (12 k-points, bands at 2 k-points) and 2.4 min (18 k-points, bands at 9 k-points) on 16 vCPUs (Intel Xeon).", "HSE06+SOC single point with band energies (30 atoms, 12 k-points, bands at 2 k-points): 3.7 min on 32 vCPUs (AMD EPYC).", "Together these used 2.8 vCPU-hours."]}}